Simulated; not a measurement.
{"formula": "BaCu3Ti4O12", "space_group": "Im-3", "property": "effective masses", "method": {"name": "r²SCAN without spin–orbit coupling or phonons, as the bare bands' conductivity masses, averaged over each edge's carriers at 300 K", "program": "The DFT code and BoltzTraP2 26.3.1", "known_error": "We have no test on magnets or on bands as narrow as its holes', whose masses depend strongly on the functional, and whose real carriers often hop as small polarons."}, "notes": ["The distance to the next band is the least at one k-point, among the states within 0.1 eV of the edge.", "The moments are held in their order, which a real crystal may have lost at 300 K. Another order, even of nearly the same energy, can halve or double a heavy mass.", "The remaining notes are on the crystal's structure and ground state.", "r²SCAN can choose the wrong magnetic order, or give one to a crystal that really has none."], "caution": "Some of these results are doubtful; see the notes after them.", "structure": {"cell": {"a": 7.484}, "sites": [["Ba", "2a", 0, 0, 0], ["Cu", "6b", 0, 0.5, 0.5], ["Ti", "8c", 0.25, 0.25, 0.25], ["O", "24g", 0, 0.1832, 0.3089]], "relaxed_in": "r²SCAN", "starting_structure": "a calculated one from the Open Quantum Materials Database"}, "values": {"electron_mass_mₑ": 2.1, "electron_density_of_states_mass_mₑ": 6.3, "effective_density_of_conduction_states_at_300_K_per_cm3": 4e+20, "distance_to_the_next_conduction_band_of_its_spin_eV": 0.03, "hole_mass_mₑ": 3.2, "hole_density_of_states_mass_mₑ": 10, "effective_density_of_valence_states_at_300_K_per_cm3": 8e+20, "distance_to_the_next_valence_band_of_its_spin_eV": 0.0}, "ground_state": {"method": "r²SCAN", "program": "dft", "energy_above_hull_meV_per_atom": 87, "magnetic_order": "antiferromagnetic"}, "notes_on_the_results": {"notes": ["Three bands of one spin meet at the valence top, to within 5 meV.", "The gap of these bands, 1.26 eV, is well under HSE06's, 3.24, but HSE06 can overstate the gaps of such compounds, so either may be the nearer.", "The magnetic cell is twice as large as the crystal's primitive cell. That folds the bands, so the next band can be the same one, brought from another wavevector.", "The remaining notes are on the crystal's structure and ground state.", "Without a U, the gap in r²SCAN of a compound with moments on an open d shell can be several times too narrow."]}, "run_times": {"this_property": ["r²SCAN single point with band energies, 9 runs (40 atoms, 108 k-points, spin-polarised): from 17 s (bands at 1 k-point) to 2.1 min (bands at 253 k-points) on 16 vCPUs (AMD EPYC), summing to 11 min.", "BoltzTraP2, band interpolation and Boltzmann transport (40 atoms, 18 bands, 358 irreducible k-points): 9 s on 4 vCPUs (AMD EPYC).", "Together these used 2.9 vCPU-hours."]}}